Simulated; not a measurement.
{"formula": "ScAuSn", "space_group": "F-43m", "property": "point defect", "of": {"defect": "interstitial Sn"}, "method": {"name": "HSE06 supercell at one k-point, with the atoms held where r²SCAN left them after a search in PBEsol, and corrected for its size", "program": "VASP 6.6.1, with our DFT code for the band gap and the permittivities, our DFT code for the step to the valence-band top, and pydefect 0.10.1 for the correction", "known_error": "This sort of defect wasn't checked systematically, but donors' levels deeper than 0.1 eV were 0.3 eV from measured ones on average, and anion vacancies' 0.5 eV. Any check of this hybrid's levels against measurement, here or in the notes, used r²SCAN's step from the supercell's highest filled level to the valence-band top. None was repeated with the hybrid's own step, which is used here. That step is calculated in our DFT code, and is taken to be the same in VASP."}, "notes": ["Each charge's spin was chosen at a k-point that splits degenerate levels, and in PBEsol unless another came close there, so a higher one may be the true one. Only its likeliest places were calculated, so a lower one may have been missed. Only the nearest neighbours are listed, so longer bonds may be left out.", "The remaining notes are on the crystal's structure and ground state.", "In an intermetallic compound, boride, carbide or silicide of a transition metal, the gap in r²SCAN can be too wide as well as too narrow.", "With spin–orbit coupling a gap in r²SCAN is usually too narrow, so it needn't be nearer the real one than the gap without."], "caution": "Some of these results are doubtful; see the notes after them.", "structure": {"cell": {"a": 6.464}, "sites": [["Sc", "4a", 0, 0, 0], ["Au", "4c", 0.25, 0.25, 0.25], ["Sn", "4b", 0.5, 0.5, 0.5]], "relaxed_in": "r²SCAN", "starting_structure": "a measured one from the Crystallography Open Database"}, "values": {"host_band_gap_eV": 0.31, "stable_charges": [2, 1, 0], "further_charges_may_be_stable": true, "transition_levels": [{"charges": "+2/+1", "above_valence_band_eV": null, "below_conduction_band_eV": null}, {"charges": "+1/0", "above_valence_band_eV": null, "below_conduction_band_eV": null}]}, "ground_state": {"method": "r²SCAN", "program": "our DFT code", "energy_above_hull_meV_per_atom": 0, "magnetic_order": "none"}, "notes_on_the_results": {"notes": ["Charges from +4 to 0 were calculated, in a supercell of 48 atoms whose images lie 11.2 Å apart. There, at one mean-value k-point, away from Γ, VASP relaxed 15 defect structures with PBEsol, and then, with r²SCAN, the best at each charge that the defect held. A relaxation stops, often at its first step in the second functional, once it is predicted to gain under 4 meV more in the first or 8 meV in the second, and that gain is counted. One that runs out of steps may have up to 50 meV left. The size correction (after Kumagai and Oba) uses a static permittivity of 19.9.", "VASP then ran HSE06 on three of the defect's structures and on the perfect cell, with the atoms held. Those are the states that were stable in r²SCAN or might become so, and the hybrid hasn't tested any other charge. The valence-band top is the perfect cell's highest level, moved by HSE06's own step from its k-point to the true top, and the gap of 0.3 eV is HSE06's by our DFT code. These values leave out spin–orbit coupling, which narrows the ground state's gap by 0.14 eV. The step from the perfect cell's highest filled level to the valence-band top is 0.42 eV, by two HSE06 runs in our DFT code on r²SCAN's structures: the perfect supercell at its one k-point, and the crystal's own cell on a k-mesh. Having only one k-point shifts that level, usually downwards through the exact exchange, and counting the step from it cancels that error.", "A carrier is widely spread in the hybrid. In so small a cell its exchange with itself and the size correction then make its level too deep, so that isn't settled.", "As the Fermi level rises through the gap, the defect's charge goes from +2 to +1, then 0. (+2/+1) isn't settled, and came out 0.06 eV above the valence-band top and 0.24 eV below the conduction-band bottom. (+1/0) isn't settled, and came out 0.22 eV above the valence-band top and 0.09 eV below the conduction-band bottom. No negative state was found to be stable in the gap.", "Counting from the valence-band top, the study from r²SCAN's energies, in the same gap, has (+2/+1) at 0.13 eV; (+1/0) not settled.", "At a charge of +2, it has 4 Sc at 2.89 Å, 4 Sn at 2.96 Å and 6 Au at 3.21 to 3.27 Å. At a charge of +1, with one unpaired electron and 47% of the atoms' spin on one Sn and four Sc, it has 4 Sc at 2.87 Å, 4 Sn at 2.95 Å and 6 Au at 3.24 to 3.28 Å. At a charge of 0, it has 4 Sc at 2.85 Å, 4 Sn at 2.95 Å and 6 Au at 3.21 to 3.36 Å.", "At a charge of +1 and 0 a carrier has a wide orbital, which in so small a cell gains up to 0.12 eV too much by exchange with itself, so it may be bound that much less.", "No run was made at a negative charge, since the search stops where PBEsol shows no level of the defect's own for more electrons, so such a state isn't ruled out. That near the valence-band top, and at so high a charge, (+2/+1) may not lie in the gap at all, given the error of the correction for the cell's size."]}, "run_times": {"this_property": ["Our DFT code, r²SCAN single point (3 atoms, 5×5×5 k-mesh): 7 s on 4 vCPUs (AMD EPYC).", "Our DFT code, HSE06 single point with band energies (3 atoms, 6×6×6 k-mesh, bands at 1 k-point): 11 s on 16 vCPUs (AMD EPYC).", "Our DFT code, r²SCAN single point with band energies (3 atoms, 7×7×7 k-mesh, bands at 4 k-points): 8 s on 4 vCPUs (AMD EPYC).", "Our DFT code, r²SCAN DFPT Γ-point phonons, permittivity and Born charges with their ground state (3 atoms, 7×7×7 k-mesh, further k-points of its own for the field's response): 19 s on 4 vCPUs (AMD EPYC).", "pydefect, finite-size charge corrections, 14 runs: 2 to 3 s each on 4 vCPUs (AMD EPYC), summing to 29 s.", "Our DFT code, HSE06 single point of the perfect supercell for the step to the valence-band top (48 atoms, 1 k-point): 29 s on 16 vCPUs (Intel Xeon).", "Our DFT code, HSE06 single point with band edges for the step to the valence-band top (3 atoms, 392 k-points): 18 s on 16 vCPUs (Intel Xeon).", "Its runs, timed or not, include those on the perfect crystal, and the semilocal search for the defect's structures."]}}